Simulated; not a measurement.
{"formula": "BaAu2SnS4", "space_group": "C222_1", "property": "spin–orbit splittings at the band edges", "method": {"name": "r²SCAN with spin–orbit coupling", "program": "dft", "known_error": "In our tests on 11 semiconductors with no atom heavier than tellurium, r²SCAN's split-off energies were typically 5% under the measured ones (in Carrier and Wei, arXiv:cond-mat/0403409), while its gaps are usually too narrow, and its spin splittings have had only one test against measurement (Sakano et al., arXiv:1205.3005)."}, "notes": ["The bands, and so the gap, were made self-consistent with spin–orbit coupling, with no atom moved.", "Coordinates of k are in the reciprocal axes of the conventional cell."], "caution": "The crystal's structure or ground state is in some doubt; see the notes after the results.", "values": {"r²SCAN_gap_without_the_coupling_eV": 1.02, "r²SCAN_gap_with_the_coupling_eV": 0.94, "valence_top_at": "zone-boundary point k = (0, 1, 0)", "conduction_bottom_at": "Γ", "valence_spin_splitting_meV": 0, "valence_spin_splitting_coefficient_α_eV_Å": 0.2, "conduction_spin_splitting_meV": 0, "conduction_spin_splitting_coefficient_α_eV_Å": 0.23}, "structure": {"cell": {"a": 6.709, "b": 10.991, "c": 10.955}, "sites": [["Ba", "4b", 0, 0.2201, 0.25], ["Au", "8c", 0.003, 0.0932, 0.5971], ["Sn", "4a", 0.499, 0, 0], ["S", "8c", 0.2152, 0.3222, 0.0055], ["S", "8c", 0.2137, 0.4885, 0.3202]], "relaxed_in": "r²SCAN+rVV10", "starting_structure": "a calculated one from the Open Quantum Materials Database"}, "ground_state": {"method": "r²SCAN+rVV10", "program": "dft", "energy_above_hull_meV_per_atom": 0, "magnetic_order": "none"}, "notes_on_the_results": {"notes": ["Without the coupling, neither edge is a threefold level that lies clear of the other bands, so no split-off energy is given.", "Spins at the valence edge: the band's two branches lie within 1 meV of each other. Near the zone-boundary point k = (0, 1, 0) they part by 2αk, with a linear coefficient α of 0.20 eV Å along [0 0 1] and 0.09 across it. The spins point towards the point or away from it, in a radial pattern, one way where k lies along [0 1 0] and the other way where it lies across that. Their component along any one axis makes up at most 72% of their squared length, with each direction of k weighted by its splitting squared. Rashba's pattern makes up 0% of the spins' squared length, with the same weights.", "Spins at the conduction edge: the band's two branches lie within 1 meV of each other. Near Γ they part by 2αk, with a linear coefficient α of 0.23 eV Å along [1 0 0], 0.15 along [0 1 0], and next to nothing at right angles to both. The spins turn the opposite way to k as k goes round the point, in Dresselhaus's pattern. Their component along any one axis makes up at most 71% of their squared length, with each direction of k weighted by its splitting squared. Rashba's pattern makes up 0% of the spins' squared length, with the same weights.", "The remaining notes are on the crystal's structure and ground state.", "At its size, the gap in r²SCAN+rVV10 is typically 20 to 40% too narrow, by our tests, and can be under half the real one."]}, "run_times": {"this_property": ["r²SCAN single point, 2 runs (16 atoms): 16 s (32 k-points) and 35 s (108 k-points) on 4 vCPUs (AMD EPYC).", "r²SCAN single point with band energies (16 atoms, 32 k-points, bands at 54 k-points): 18 s on 16 vCPUs (AMD EPYC).", "r²SCAN single point with band energies (16 atoms, 32 k-points, bands at 8 k-points): 47 s on 4 vCPUs (Intel Xeon).", "r²SCAN+SOC single point with band energies (16 atoms, 32 k-points, with a search for the band edges over many further k-points): 94 s on 16 vCPUs (AMD EPYC).", "Together these used 36 vCPU-minutes."]}}